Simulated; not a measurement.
{"capacitor": "A film of wurtzite Ga₀.₆₇Sc₀.₃₃N (0001), 8 cation planes thick, at the polar bulk's lattice, between Ir(111) electrodes", "model": "It's a periodic stack at 0 K, which starts as one domain with abrupt, coherent interfaces, though the search may move their outermost anions. One slab of the electrode joins the film's top to the next image's bottom, which shorts the capacitor. The cell's area is 85.2 Å², each plane has 9 of the film's cations, and the electrodes are strained onto it. The alloy is one ordered arrangement, with the same composition in every layer, and its rarer cations in zigzag chains of neighbours across the film, so its gap can differ from a random alloy's. Unless a change is named, the film starts stoichiometric, in whole bilayers. Polarisation is counted from the flat, layered form's, so it points to the metal-polar face.", "method": "Plane-wave PAW DFT in VASP 6.6.1 at 520 eV, with 2 irreducible k-points, Gaussian smearing of 0.15 eV and no spin. For each face the learned potential PET-MAD proposed structures, from a basin-hopping search of the registry and the outermost atoms' places, at one orientation of the electrode. Where it found several low ones, they were ranked by three DFT steps each, in a film of 6 cation planes whose middle was held as in the bulk. The whole stack's atoms and its third cell vector were then relaxed in r²SCAN+rVV10, with PET-MAD proposing the steps. Every other method is a single point on that structure. A barrier is the distance from the Fermi level to the film's band edge, extrapolated to its outermost cations along the straight line of the electrostatic potential at its middle's atoms, whose slope is the field. In a polar (001) fluorite that line is fitted with a tail from each face, which falls to 31% a plane, so its field is the one that the middle would have without the faces' distortions. r²SCAN+rVV10's edges are those of a crystal that repeats the film's middle, on a Γ-centred mesh and without spin–orbit coupling. Each other method's edges are those, moved by its difference from r²SCAN+rVV10 in the bulk. r²SCAN+rVV10, PBEsol, LDA and RPBE, whose gaps are too small, are each self-consistent in the whole stack. The values with HSE06's edges keep r²SCAN+rVV10's potential and Fermi level in the stack. The polarisation is the Berry phase of the crystal that repeats the middle, and the displacement field adds the electrons' response to the film's field, by PBEsol's optical permittivity. A layer's offset is null where it lacks a fifth or more of the bulk's anions. A contact is a pair within 1.2 times the sum of its covalent radii, and isn't a bond where anions lie between two metals.", "known_errors": "These ideal interfaces miss our marks against measured ones, which are rough, oxidised and full of defects. Our 52 barriers with HSE06's edges are a mean of 0.6 eV (28%) off, counting three that we couldn't calculate as wholly wrong, and their changes between electrodes 0.47 eV (94%), with 71% of signs right. In GaN the Fermi level always came out too near the valence band, by up to 1.2 eV. In our own tests, HSE06 in the whole stack differed from its edges alone by a mean of 0.15 eV, and by up to 0.7 (25%). An electrode twice as thick moved two stacks' barriers by up to 0.07 eV (3%), and Quantum ESPRESSO matched VASP's PBEsol barriers to a mean of 0.01 eV (under 1%). The barriers' changes on switching also miss our mark. Eight are a mean of 0.7 eV (130%) from measured ones, which is worse than guessing no change. SrRuO₃'s screening length on BaTiO₃ is 2.1 and 3.4 times two measured ones. An electrode twice as thick moved two stacks' changes by 0.05 eV (14 and 10%). Faces of nearly the same energy can have very different barriers, and the search can miss a lower one. Between HfO₂, Hf₀.₅Zr₀.₅O₂ and ZrO₂ on one electrode, beyond the usual shift between those films, 30% of the barriers differed by over 0.25 eV (14% of their mean), and the worst by 2.5 eV, which can reverse the change on switching. So such a difference may come from the face that was found, and not from the film or electrode.", "numerical_checks": "The relaxation took 6 DFT points, and left a largest force of 0.029 eV/Å. A single point with spin ended with no moment over 0.05 µB. A finer k-mesh moves PBEsol's barriers by up to 0.017 eV (0.6% of its gap), and the voltage across the film from 0.467 to 0.496 V (by 6%).", "the_film's_bulk": {"lattice": "stress-free", "atoms_in_its_cell": 12, "that_cell's_r²SCAN+rVV10_edges_A": [5.725, 5.725, 5.174], "angles_deg": [90.0, 90.0, 120.0], "gaps_eV": {"r²SCAN+rVV10": 3.49, "PBEsol": 3.05, "LDA": 3.09, "RPBE": 3.19, "HSE06": 4.32}, "the_polar_phase's_r²SCAN+rVV10_polarisation_across_the_film_uC_per_cm2": 114.9, "its_PBEsol_optical_permittivity": 6.32}, "the_electrodes": {"crystal": "fcc Ir", "face": "Ir(111)", "r²SCAN+rVV10_bulk_a_b_c_A": [3.847, 3.847, 3.847], "principal_strains_to_fit_the_film_percent": [1.1, 1.1], "atomic_planes": 5, "atoms_in_its_first_plane": {"Ir": 13}}, "on_switching": {"about": "The downward state is the upward one inverted. Each polarity has its own lowest interfaces, so these include any change in their bonding or registry, which a real electrode may not follow. The effective screening length is ε₀ times the barrier's change over the displacement field's, and is negative where that bonding outweighs the imperfect screening.", "either_electrode": {"electron_barrier_with_the_polarisation_pointing_away_less_towards_it_eV": {"r²SCAN+rVV10": -0.5, "PBEsol": -0.47, "LDA": -0.45, "RPBE": -0.47, "the_methods_agree_in_sign": "yes", "PBEsol_on_a_finer_k-mesh": -0.5}, "r²SCAN+rVV10_effective_screening_length_A": -0.019}}, "polarised_upwards": {"outcome": "It stays polar, with 102% of the bulk's polarisation across its middle.", "between_the_outermost_cation_planes_A": 18.21, "barriers_at_the_bottom_and_top_eV": {"HSE06's edges on r²SCAN+rVV10's line-up": {"for_electrons": [2.11, 2.61], "for_holes": [2.22, 1.72]}, "r²SCAN+rVV10": {"for_electrons": [1.78, 2.28], "for_holes": [1.71, 1.22]}, "PBEsol": {"for_electrons": [1.49, 1.96], "for_holes": [1.57, 1.1]}, "LDA": {"for_electrons": [1.54, 2.0], "for_holes": [1.56, 1.11]}, "RPBE": {"for_electrons": [1.59, 2.06], "for_holes": [1.6, 1.13]}, "PBEsol_on_a_finer_k-mesh": {"for_electrons": [1.48, 1.98], "for_holes": [1.58, 1.08]}}, "upward_field_in_the_film_MV_per_cm": {"r²SCAN+rVV10": 2.7, "PBEsol": 2.6, "LDA": 2.5, "RPBE": 2.6}, "r²SCAN+rVV10_in_the_middle": {"upward_polarisation_of_its_structure_at_no_field_uC_per_cm2": 116.9, "upward_displacement_field_uC_per_cm2": 118.5, "strain_across_the_film_percent": 0.2}, "r²SCAN+rVV10_cation_planes_from_the_bottom": {"height_A": [0.0, 2.61, 5.2, 7.8, 10.39, 12.98, 15.57, 18.21], "cations'_offset_above_their_layer's_anions_A": [0.58, 0.59, 0.59, 0.59, 0.59, 0.59, 0.59, 0.65], "that_offset_in_the_bulk_A": [0.58, 0.58, 0.58, 0.58, 0.58, 0.58, 0.58, 0.58], "states_at_the_Fermi_level_per_eV_and_cation": [0.056, 0.0049, 0.00069, 0.00013, 0.00032, 0.0021, 0.017, 0.058], "cations'_mean_Bader_charge_e": [1.67, 1.69, 1.69, 1.69, 1.7, 1.69, 1.69, 1.55]}, "r²SCAN+rVV10_interfaces": {"bottom": {"outermost_cations_to_the_electrode's_first_plane_A": 2.62, "that_plane's_buckling_A": 0.27, "outermost_non-metals'_heights_beyond_those_cations_A": {"N": [0.39, 0.43, 0.48, 0.5, 0.53, 0.55, 0.65, 0.82, 0.83]}, "contacts_from_the_film_to_the_electrode": [{"pair": "N–Ir", "per_nm2": 12.9, "shortest_and_mean_A": [2.07, 2.19]}, {"pair": "Ga–Ir", "per_nm2": 9.4, "shortest_and_mean_A": [2.72, 2.96]}, {"pair": "Sc–Ir", "per_nm2": 14.1, "shortest_and_mean_A": [2.73, 3.21]}], "Bader_charge_of_the_electrode's_nearer_half_e_per_nm2": 1.58, "outermost_non-metals'_mean_Bader_charges_e": {"N": -1.44}, "search": "PET-MAD relaxed 192 structures, and DFT tried 4. In J/m² over the chosen one they had 0.01, 0.01, 0.00, 0.02 in r²SCAN+rVV10, roughly, and -0.02, -0.02, 0.00, 0.00 on PET-MAD."}, "top": {"outermost_cations_to_the_electrode's_first_plane_A": 2.47, "that_plane's_buckling_A": 0.12, "outermost_non-metals'_heights_beyond_those_cations_A": {"N": [-0.69, -0.68, -0.68, -0.67, -0.67, -0.67, -0.62, -0.62, -0.56]}, "contacts_from_the_film_to_the_electrode": [{"pair": "Ga–Ir", "per_nm2": 15.3, "shortest_and_mean_A": [2.53, 2.82]}, {"pair": "Sc–Ir", "per_nm2": 14.1, "shortest_and_mean_A": [2.71, 3.18]}], "Bader_charge_of_the_electrode's_nearer_half_e_per_nm2": -3.24, "outermost_non-metals'_mean_Bader_charges_e": {"N": -1.63}, "search": "PET-MAD relaxed 192 structures, and DFT tried 4. In J/m² over the chosen one they had 0.00, 0.11, 0.35, 0.33 in r²SCAN+rVV10, roughly, and 0.00, 0.18, 0.20, 0.21 on PET-MAD."}}, "r²SCAN+rVV10_structure": {"formula": "Ga48N72Sc24Ir65", "cell_A": [[0.0, 9.916, 0.0], [-8.587, 4.958, 0.0], [-2.812, 3.049, 32.072]], "only_these_atoms_are_printed": "those from 0.7 Å inside the outermost cations' planes to 3.7 Å outside", "atoms_x_y_z_A": "Ir -5.20 10.66 -2.79; Ir -5.89 13.28 -2.76; Ir -1.84 7.23 -2.67; Ir -4.56 7.93 -2.65; Ir -3.92 5.40 -2.64; Ir -8.57 13.97 -2.64; Ir -7.72 11.39 -2.63; Ir -2.72 9.93 -2.58; Ir -3.33 2.73 -2.57; Ir -7.12 8.65 -2.56; Ir -6.60 5.90 -2.55; Ir -0.67 1.86 -2.54; Ir -1.20 4.61 -2.51; N -0.99 8.08 -0.83; N -4.00 6.83 -0.82; N -6.83 11.73 -0.65; N -3.82 3.09 -0.55; N -3.44 9.94 -0.53; N -6.80 8.40 -0.50; N -0.89 1.85 -0.48; N -6.55 5.15 -0.43; N -0.97 4.95 -0.39; Sc -5.63 10.06 -0.14; Sc -0.02 0.04 -0.08; Sc -3.00 4.96 -0.08; Ga -5.72 3.36 -0.05; Ga -2.79 8.23 -0.02; Ga -0.03 6.61 0.03; Ga -5.77 6.84 0.05; Ga -2.72 1.68 0.13; Ga -8.58 8.35 0.16; N -5.64 6.78 17.52; N -8.49 8.20 17.53; N -2.90 5.00 17.53; N -5.66 3.32 17.54; N -2.82 1.78 17.54; N -5.83 9.96 17.55; N -2.79 8.20 17.59; N -8.49 11.73 17.60; N -0.11 0.07 17.66; Ga -3.79 3.37 18.17; Sc -0.88 4.99 18.17; Sc -3.83 9.95 18.18; Sc -6.64 5.08 18.20; Ga -3.79 6.62 18.21; Ga -6.61 11.65 18.22; Ga -0.98 1.75 18.24; Ga -0.94 8.30 18.26; Ga -6.65 8.30 18.28; Ir -0.52 9.88 20.62; Ir -2.52 7.96 20.63; Ir -4.47 6.06 20.65; Ir -8.45 12.15 20.66; Ir -1.21 2.62 20.66; Ir -7.12 6.85 20.67; Ir -5.82 11.42 20.68; Ir -7.79 9.48 20.70; Ir -3.84 3.38 20.70; Ir -5.17 8.72 20.70; Ir -1.86 5.28 20.71; Ir -3.19 10.66 20.73; Ir -6.45 4.15 20.74"}}, "run_times": ["r²SCAN+rVV10 relaxation of the film's bulk crystal in VASP (12 atoms): 2,626 s on 32 vCPUs (AMD EPYC).", "r²SCAN+rVV10, PBEsol, LDA, RPBE, TASK band edges of the film's bulk crystal in VASP (12 atoms): 239 s on 32 vCPUs (AMD EPYC).", "HSE06 band edges of the film's bulk crystal in VASP (12 atoms): 3,749 s on 32 vCPUs (AMD EPYC).", "r²SCAN+rVV10 Berry phases and PBEsol optical permittivity of the film's bulk crystal in VASP (12 atoms): 886 s on 32 vCPUs (AMD EPYC).", "r²SCAN+rVV10 relaxation of an electrode's bulk crystal in VASP (4 atoms): 359 s on 16 vCPUs (AMD EPYC).", "search for an interface's structure with the learned potential PET-MAD, 2 runs (137 atoms): 485 to 916 s each on 32 vCPUs (AMD EPYC, Intel Xeon).", "first relaxation of a capacitor with the learned potential PET-MAD, 8 runs (173 to 209 atoms): 15 to 40 s each on 8 vCPUs (AMD EPYC, Intel Xeon).", "r²SCAN+rVV10 relaxation of a capacitor in VASP, with steps from PET-MAD, 8 runs (173 to 209 atoms): 3,359 to 9,489 s each on 32 vCPUs (AMD EPYC, Intel Xeon).", "r²SCAN+rVV10 single point of a capacitor in VASP, with Bader charges by critic2 (209 atoms): 2,767 s on 32 vCPUs (AMD EPYC).", "PBEsol, LDA, RPBE single points of a capacitor in VASP (209 atoms): 3,059 s on 32 vCPUs (AMD EPYC).", "PBEsol single point of a capacitor in VASP (209 atoms): 3,717 s on 32 vCPUs (AMD EPYC).", "r²SCAN+rVV10 single point of a capacitor with spin in VASP (209 atoms): 6,478 s on 32 vCPUs (Intel Xeon).", "r²SCAN+rVV10 band edges and Berry phase of a crystal that repeats the film's middle in VASP (12 atoms): 93 s on 32 vCPUs (Intel Xeon)."]}